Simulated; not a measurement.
{"formula": "CaFeF5", "space_group": "C2/c", "property": "band gap", "method": {"name": "HSE06, without phonons or spin–orbit coupling", "program": "dft", "known_error": "In our tests on 44 magnetic insulators of 3d metals, HSE06 missed the measured gap, mostly an edge of absorption, by 0.7 eV on average, and was usually too wide."}, "notes": ["Whether the gap is direct is judged in the zone of the magnetic cell, which is twice as large as the crystal's primitive cell and folds its bands.", "Excitations within a partly filled d shell can absorb light far below this gap.", "The remaining notes are on the crystal's structure and ground state.", "r²SCAN+U can choose the wrong magnetic order, or give one to a crystal that really has none."], "values": {"band_gap_eV": 4.98, "gap_type": "direct", "least_direct_gap_eV": 4.98, "sizes_of_the_largest_moments_within_atomic_spheres_μB": {"Fe": 4.09, "F": 0.11}}, "structure": {"cell": {"a": 9.029, "b": 6.488, "c": 7.648, "beta": 115.16}, "sites": [["Ca", "4e", 0, 0.4553, 0.25], ["Fe", "4a", 0, 0, 0], ["F", "4e", 0, 0.0782, 0.25], ["F", "8f", 0.0126, 0.2965, 0.9706], ["F", "8f", 0.2303, 0.022, 0.6191]], "relaxed_in": "r²SCAN+U (U = 2.5 eV on Fe)", "starting_structure": "a calculated one from the Materials Project"}, "ground_state": {"method": "r²SCAN+U", "program": "dft", "energy_above_hull_meV_per_atom": 17, "band_gap_eV": 3.65, "magnetic_order": "antiferromagnetic"}, "run_times": {"this_property": ["HSE06 single point with band energies (28 atoms, 18 k-points, bands at 10 k-points, spin-polarised): 2.3 min on 16 vCPUs (Intel Xeon)."]}}